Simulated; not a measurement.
{"formula": "YZn3Mn4O12", "space_group": "Im-3", "property": "Bader charges", "method": {"name": "r²SCAN+U (U = 1.7 eV on Mn), with Bader's analysis of the density", "program": "our DFT code", "known_error": "In our tests on over 100 crystals, our DFT code's and VASP's mean charges of an element differed by 0.01 e in the median, and by about 0.3 e at most, in perchlorates, where our DFT code's match a calculation with all the electrons."}, "notes": ["A Bader charge is not an oxidation state: in a salt it's usually smaller, and in an alloy it also counts how the atoms share the space.", "Our own script averages the atoms' charges, and gives any maximum of the density on a bond between two like atoms of a non-metal or metalloid to those atoms.", "Electrons between the atoms, as in an electride, count as an atom's unless the density has a maximum there.", "The remaining notes are on the crystal's structure and ground state.", "r²SCAN+U can choose the wrong magnetic order, or give one to a crystal that really has none."], "caution": "The crystal's structure or ground state is in some doubt; see the notes after the results.", "structure": {"cell": {"a": 7.313}, "sites": [["Y", "2a", 0, 0, 0], ["Zn", "6b", 0, 0.5, 0.5], ["Mn", "8c", 0.25, 0.25, 0.25], ["O", "24g", 0, 0.183, 0.2951]], "relaxed_in": "r²SCAN+U (U = 1.7 eV on Mn)", "starting_structure": "a calculated one from the Open Quantum Materials Database"}, "values": {"mean_charges_e": {"Y": 2.26, "Zn": 1.38, "Mn": 1.97, "O": -1.19}, "mean_basin_volumes_Å3": {"Y": 11.6, "Zn": 9.3, "Mn": 6.7, "O": 10.8}}, "ground_state": {"method": "r²SCAN+U", "program": "our DFT code", "energy_above_hull_meV_per_atom": 89, "magnetic_order": "ferromagnetic"}, "notes_on_the_results": {"notes": ["The remaining notes are on the crystal's structure and ground state.", "The crystal comes out as a metal with its U, which suits insulators: a U favours moments, and an order of charges or orbitals that would open a gap can be missed."]}, "run_times": {"this_property": ["Our DFT code, r²SCAN+U single point with Bader charges (20 atoms, 8×8×8 k-mesh, spin-polarised): 15 s on 16 vCPUs (AMD EPYC)."]}}